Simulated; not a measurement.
{"formula": "BaNiCuGa", "space_group": "R3m", "property": "electric field gradients and quadrupole couplings", "method": {"name": "r²SCAN", "program": "our DFT code", "known_error": "In our tests on 74 crystals, 83 quadrupole couplings of various elements lay typically 10% from the measured ones, and within 25% four times in five, though small ones can be far off."}, "notes": ["The gradients are for atoms at rest. Vzz is the tensor's principal value of largest size. A coupling is the size of eQVzz/h, for the isotope's tabulated quadrupole moment Q (Stone, IAEA, INDC(NDS)-0833, 2021).", "The gradient at Ni is less sure than the known error says. In our repeats of gradients over 0.3 × 10²¹ V/m² that passed our other checks, our DFT code's and VASP's sizes differed by over a quarter at 17 of 48 sites of Ni and 12 of 44 of Ir, against 4% of all others."], "caution": "Some of these results are doubtful; see the notes after them.", "values": {"sites": {"Ba": {"Vzz_1e21_V_per_m2": -17.6, "asymmetry": 0.0, "isotope": "137Ba", "quadrupole_coupling_size_MHz": 101, "highest_NQR_line_MHz": 50.3}, "Ni": {"Vzz_1e21_V_per_m2": 4.92, "asymmetry": 0.0, "isotope": "61Ni", "quadrupole_coupling_size_MHz": 19.3, "highest_NQR_line_MHz": 9.64}, "Cu": {"Vzz_1e21_V_per_m2": 7.21, "asymmetry": 0.0, "Vzz_axis": "along c", "isotope": "63Cu", "quadrupole_coupling_size_MHz": 38.3, "highest_NQR_line_MHz": 19.2}, "Ga": {"Vzz_1e21_V_per_m2": 12.0, "asymmetry": 0.0, "isotope": "69Ga", "quadrupole_coupling_size_MHz": 49.7, "highest_NQR_line_MHz": 24.8}}}, "structure": {"cell": {"a": 4.233, "c": 16.716}, "sites": [["Ba", "3a", 0, 0, 0], ["Ni", "3a", 0, 0, 0.1837], ["Cu", "3a", 0, 0, 0.8155], ["Ga", "3a", 0, 0, 0.5066]], "relaxed_in": "r²SCAN", "starting_structure": "a calculated one from the Alexandria database"}, "ground_state": {"method": "r²SCAN", "program": "our DFT code", "energy_above_hull_meV_per_atom": 11, "magnetic_order": "none"}, "notes_on_the_results": {"notes": ["By Löwdin's projections, Cu's d orbitals hold 9.72 electrons, and dxy + dx²−y² − (dxz + dyz)/2 − dz² is −0.05, with z along the axis of Vzz. These counts move charge from anions to cations, so they compare only between sites with like neighbours, and to about 0.03 electron. A positive imbalance makes Vzz more positive, but uneven p orbitals, which aren't counted, often outweigh it.", "At Ba, Ni and Ga, a coarser mesh of k-points may change the gradient by up to a quarter, or by 0.04 × 10²¹ V/m² where it is small."]}, "run_times": {"this_property": ["Our DFT code, r²SCAN single point with electric field gradients, 2 runs (4 atoms): 22 s (5,324 k-points) and 41 s (12,544 k-points) on 16 vCPUs (AMD EPYC).", "Our DFT code, r²SCAN single point (4 atoms, 2,560 k-points): 53 s on 4 vCPUs (AMD EPYC).", "Together these used 20 vCPU-minutes."]}}